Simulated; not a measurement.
{"formula": "TiMo", "space_group": "Pmmn", "property": "plasma frequency and Fermi velocity", "method": {"name": "r²SCAN", "program": "The DFT code and BoltzTraP2 26.3.1", "known_error": "In our tests on 28 metals, its plasma frequencies missed the measured ones by 13% in the median and were mostly too high, most of all in the magnets Fe and FeSn, at 1.7 and 2.6 times the measured."}, "notes": ["BoltzTraP2 interpolated the bands from 1815 irreducible k-points. The sums over the Fermi surface are at 300 K, without spin–orbit coupling. The plasma frequency is Drude's, unscreened. All electrons are taken to have one mean free path λ, which isn't calculated. Correlations that make electrons heavier are left out."], "structure": {"origin_choice": 2, "cell": {"a": 3.162, "b": 4.467, "c": 9.115}, "sites": [["Ti", "2a", 0.25, 0.25, 0.026], ["Ti", "2b", 0.25, 0.75, 0.2527], ["Mo", "2a", 0.25, 0.25, 0.4931], ["Mo", "2b", 0.25, 0.75, 0.741]], "relaxed_in": "r²SCAN", "starting_structure": "a calculated one from the Open Quantum Materials Database"}, "values": {"plasma_frequency_eV": 4.74, "rms_fermi_velocity_1e5_m_per_s": 3.82, "resistivity_times_mean_free_path_1e-16_ohm_m2": 9.09, "lowest_plasma_frequency_eV": 2.8, "highest_plasma_frequency_eV": 5.74, "resistivity_times_mean_free_path_along_best_axis_1e-16_ohm_m2": 5.98, "resistivity_times_mean_free_path_along_worst_axis_1e-16_ohm_m2": 25.2}, "ground_state": {"method": "r²SCAN", "program": "dft", "energy_above_hull_meV_per_atom": 30, "magnetic_order": "none"}, "notes_on_the_results": {"notes": ["The plasma frequency is 5.74 eV along a, 5.17 along b and 2.80 along c, with a root mean square of 4.74. On their own k-mesh, these sums have 0.95 states per eV and atom at the Fermi level.", "The resistivity times λ is 5.98 × 10⁻¹⁶ Ω m² along a, 8.11 along b and 25.2 along c, with a harmonic mean of 9.09.", "The remaining notes are on the crystal's structure and ground state.", "Another structure of this formula, one from Alexandria in space group Imma, lies 23 meV per atom below the crystal."]}, "run_times": {"this_property": ["r²SCAN single point with band energies (8 atoms, 324 k-points, bands at 115 k-points): 26 s on 4 vCPUs (Intel Xeon).", "r²SCAN single point with band energies, 7 runs (8 atoms, 324 k-points): from 11 s (bands at 288 k-points) to 35 s (bands at 907 k-points) on 16 vCPUs (Intel Xeon), summing to 2.3 min.", "BoltzTraP2, band interpolation and Boltzmann transport, 4 runs (8 atoms, 10 bands): from 4 s (115 irreducible k-points) to 23 s (1,815 irreducible k-points) on 4 vCPUs (AMD EPYC), summing to 40 s.", "Together these used 41 vCPU-minutes."]}}